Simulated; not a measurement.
{"material": "amorphous SiO₂/largely crystalline HfO₂ with an oxide layer of 75% Na and 25% Ti", "family": "dipole layers between amorphous silica and largely crystalline hafnia", "design": {"dopant": "Ti", "codopant": "Na", "share": 75}, "added_cations_1e14_per_cm2": {"Na": 5.44, "Ti": 1.81}, "method": "Learned potentials made this structure. NEP89 quenched the two films, and PET-MAD relaxed them, and then, with every mass set to 25 u, melted the middle of the stack at 5000 K, held it at 3200 K for 4.5 ps, cooled it to 1400 K in 9 ps and then to 100 K, and relaxed it. r²SCAN at 500 eV (PAW, Γ point, dipole correction) then relaxed it for up to 12 steps, towards 0.12 eV/Å. Atoms tagged 0 stayed where the potentials put them, and those tagged 2 moved as one body. The undoped stacks' and crystalline oxides' values were calculated beforehand in the DFT code, with the same PAW files. A threshold shift is the vacuum step of a blank, which is the same stack with a layer of HfO₂, less this stack's.", "check_against_measurements": "This method missed its check: for six elements, differences between mean shifts were 0.32 V off, where 0.25 was allowed and predicting no change gives 0.44. That supports a large change's direction, and not its size. The other quantities are unchecked. No measured shift was compared for Na. Measured with Ti alone, in other stacks: about +0.25 V for 1 nm of its oxide (Maeng et al., Applied Physics Letters 96, 082905, 2010).", "limits": "There is no silicon channel, gate metal or fixed charge, and the layer was put at the interface by hand. The potentials have no explicit long-range electrostatics. PET-MAD's energies favour large dipoles more than r²SCAN's do, so it probably exaggerates differences between layers. The slab's free faces can set its gap. The melt's height is fixed by an assumed volume for each oxide, which the added thickness mostly repeats.", "note": "This is one small glass. Its step scatters from glass to glass by 0.6 to 1.2 V, depending on the layer, so only the mean of many is a prediction. A state's shares are as the DFT code divides it among the atoms, and another division would give other shares.", "zero_of_the_shifts": "The blank only adds HfO₂ to HfO₂, which should shift nothing, yet its vacuum step lies 0.26 ± 0.05 V from that of the stack with no layer, for an unknown cause. So the zero of these shifts is unsure by about that much, and those from the blank were mostly more negative than the measured ones.", "threshold_shift_of_all_cells_V": {"mean": -1.309, "standard_error": 0.075, "cells": 128, "mean_from_the_stack_with_no_layer": -1.045}, "r2SCAN": {"vacuum_step_hafnia_less_silica_eV": 1.252, "slab_gap_eV": 2.898, "highest_filled_state_shares": {"Si": 0.04, "O": 0.94, "Hf": 0.01, "Na": 0.02, "Ti": 0.0}, "lowest_empty_state_shares": {"Si": 0.23, "O": 0.66, "Hf": 0.0, "Na": 0.11, "Ti": 0.0}, "threshold_shift_V": -3.274, "largest_force_left_eV_per_angstrom": 0.24, "dopants": {"Na": {"effective_coordination_number": 3.98, "oxygen_bond_angstrom": 2.386, "share_of_its_oxygens_on_Si": 0.71, "share_of_its_oxygens_on_Hf": 0.42}, "Ti": {"effective_coordination_number": 4.09, "oxygen_bond_angstrom": 1.851, "share_of_its_oxygens_on_Si": 0.22, "share_of_its_oxygens_on_Hf": 0.78}}, "Si_O_Si_bridges": 43, "oxygens_on_one_Si": 11, "O_O_bonds": 0}, "structure_from_the_learned_potentials": {"cell_angstrom": [10.5, 10.5, 28.0], "elements": "Si O O Si O O Si O O O O O O O O O O O Si Si O Si O O O O Si Si O O Si O O Si Si O Si O Si Si O O O O Si Si O O O O O O O Si Si O O O Si Si Si O O Si O O O Si O O O Si O Hf Hf O Hf O O O Hf O O Hf O O O O O O Hf Hf Hf O O O O Hf O Hf Hf O O Hf Hf O O Hf O Hf Hf O Hf O Hf O Hf O O O O O Hf O O Hf O O O Hf O O O O O O O O O O O Hf O Hf O O Na O Na O Na Na O Ti Na Ti Na O O", "tags": "110110010111001001101111011001000100010100000111100100100011011010001010111222122112212221121211222211121221122221121111221122121121211221221112111111111111111", "positions_angstrom": [[8.517, 3.348, 16.747], [3.7, 6.543, 9.747], [6.627, 9.704, 5.324], [9.252, 1.285, 11.548], [9.614, 5.78, 11.722], [6.718, 4.893, 7.518], [4.509, 2.993, 8.232], [5.876, 3.006, 9.164], [7.6, 8.615, 7.616], [2.478, 10.119, 11.754], [4.283, 5.217, 12.108], [6.452, 1.998, 14.16], [5.556, 5.339, 5.181], [1.045, 4.351, 5.842], [4.139, 9.675, 9.752], [8.348, 3.036, 8.182], [1.243, 9.675, 5.455], [7.824, 5.093, 9.768], [0.665, 5.178, 11.996], [0.204, 8.68, 6.232], [3.708, 7.933, 11.754], [8.017, 2.023, 14.22], [2.484, 6.762, 14.838], [10.081, 9.11, 10.425], [4.457, 6.346, 7.301], [8.209, 0.028, 11.264], [3.443, 6.302, 11.406], [7.862, 9.688, 6.401], [9.864, 2.401, 6.145], [0.755, 4.075, 10.78], [4.021, 10.445, 8.341], [7.293, 3.114, 5.733], [2.915, 6.08, 5.208], [0.668, 2.778, 9.824], [3.371, 5.82, 8.364], [4.822, 3.277, 6.652], [7.117, 3.914, 8.762], [9.943, 6.804, 9.272], [1.555, 5.878, 6.098], [8.815, 6.274, 10.398], [3.652, 4.265, 8.781], [3.831, 10.454, 5.221], [1.917, 5.953, 7.679], [3.85, 1.557, 8.43], [6.113, 4.17, 6.18], [1.695, 1.034, 11.912], [7.985, 7.659, 10.838], [1.863, 8.353, 9.775], [8.644, 3.314, 15.084], [1.891, 1.73, 6.074], [5.171, 9.845, 7.359], [1.802, 1.769, 10.439], [8.015, 0.734, 6.89], [0.844, 2.901, 6.578], [8.827, 9.01, 11.438], [9.223, 9.119, 5.723], [2.683, 10.059, 7.506], [0.941, 3.118, 8.192], [0.316, 8.252, 9.306], [3.0, 8.987, 10.745], [2.395, 0.167, 6.019], [1.801, 6.244, 11.593], [3.638, 0.24, 15.304], [8.362, 2.306, 6.711], [0.13, 0.699, 12.17], [4.749, 7.971, 5.302], [0.517, 7.113, 5.84], [4.431, 6.442, 5.687], [8.706, 0.63, 14.969], [0.293, 8.938, 7.839], [9.715, 2.074, 10.182], [5.069, 9.499, 5.76], [9.117, 7.47, 15.31], [6.202, 2.106, 18.727], [8.758, 0.437, 17.495], [3.62, 9.084, 20.999], [4.737, 7.335, 21.288], [6.102, 0.332, 22.761], [2.43, 8.967, 17.188], [3.618, 5.589, 21.0], [4.735, 0.334, 21.286], [5.173, 5.54, 17.183], [8.21, 4.96, 17.038], [7.401, 9.078, 22.389], [3.62, 2.086, 20.998], [10.242, 7.25, 18.956], [8.87, 5.581, 21.0], [6.146, 2.078, 20.802], [8.545, 0.328, 22.811], [9.19, 8.793, 12.968], [9.708, 9.344, 14.841], [2.152, 9.082, 22.393], [9.15, 6.898, 17.181], [3.296, 3.836, 22.812], [1.042, 10.079, 14.626], [5.036, 7.363, 19.172], [8.545, 3.827, 22.81], [4.735, 3.837, 21.286], [8.55, 7.33, 22.817], [7.397, 2.077, 22.387], [3.845, 3.945, 17.25], [7.405, 2.124, 16.99], [2.156, 0.349, 18.955], [2.149, 2.084, 22.388], [3.567, 0.24, 17.509], [0.853, 3.835, 22.762], [8.872, 9.078, 20.999], [1.025, 9.085, 18.636], [7.453, 0.394, 18.999], [9.989, 7.33, 21.291], [9.985, 3.829, 21.287], [0.9, 9.073, 20.809], [7.4, 5.579, 22.389], [2.289, 3.63, 18.521], [6.383, 9.074, 18.575], [3.301, 7.337, 22.819], [0.898, 2.145, 18.632], [4.906, 9.061, 17.18], [2.29, 1.792, 13.198], [4.94, 0.265, 19.124], [6.148, 9.076, 20.805], [6.108, 7.33, 22.762], [3.711, 7.368, 17.655], [2.655, 5.683, 17.209], [6.103, 3.833, 22.76], [2.149, 5.585, 22.392], [10.148, 0.351, 19.072], [0.896, 2.078, 20.804], [2.258, 7.327, 19.059], [1.166, 5.5, 18.678], [6.147, 5.58, 20.804], [8.646, 2.24, 12.692], [0.898, 5.578, 20.806], [10.411, 3.914, 19.23], [0.718, 4.856, 13.576], [3.296, 0.336, 22.811], [8.869, 2.077, 20.996], [4.941, 3.852, 19.151], [0.858, 7.329, 22.767], [0.854, 0.334, 22.762], [2.976, 3.897, 15.393], [6.514, 5.392, 18.702], [7.492, 9.518, 16.903], [9.986, 0.329, 21.287], [7.5, 7.212, 18.387], [4.672, 2.045, 17.252], [5.976, 0.267, 15.435], [10.11, 9.268, 17.017], [2.947, 8.732, 13.993], [9.795, 2.408, 17.27], [8.461, 6.654, 7.226], [8.993, 5.439, 14.133], [7.44, 3.675, 19.008], [1.743, 5.333, 15.284], [6.137, 8.286, 9.2], [2.113, 1.033, 14.973], [4.549, 3.441, 13.496], [0.264, 5.666, 16.773], [1.846, 1.5, 16.741]]}, "structure_after_r2SCAN": {"cell_angstrom": [10.5, 10.5, 28.0], "elements": "Si O O Si O O Si O O O O O O O O O O O Si Si O Si O O O O Si Si O O Si O O Si Si O Si O Si Si O O O O Si Si O O O O O O O Si Si O O O Si Si Si O O Si O O O Si O O O Si O Hf Hf O Hf O O O Hf O O Hf O O O O O O Hf Hf Hf O O O O Hf O Hf Hf O O Hf Hf O O Hf O Hf Hf O Hf O Hf O Hf O O O O O Hf O O Hf O O O Hf O O O O O O O O O O O Hf O Hf O O Na O Na O Na Na O Ti Na Ti Na O O", "tags": "110110010111001001101111011001000100010100000111100100100011011010001010111222122112212221121211222211121221122221121111221122121121211221221112111111111111111", "positions_angstrom": [[7.955, 3.088, 16.672], [3.732, 6.544, 9.731], [6.627, 9.704, 5.324], [9.061, 1.252, 11.356], [9.578, 5.857, 11.592], [6.718, 4.893, 7.518], [4.509, 2.993, 8.232], [5.875, 3.0, 9.146], [7.6, 8.615, 7.616], [2.313, 10.044, 11.62], [4.207, 5.154, 12.06], [6.093, 1.586, 13.749], [5.556, 5.339, 5.181], [1.045, 4.351, 5.842], [4.118, 9.64, 9.73], [8.348, 3.036, 8.182], [1.243, 9.675, 5.455], [7.796, 5.057, 9.752], [0.592, 5.221, 11.891], [0.204, 8.68, 6.232], [3.665, 7.91, 11.729], [7.63, 1.764, 14.031], [2.604, 6.64, 14.98], [10.064, 8.945, 10.426], [4.457, 6.346, 7.301], [8.101, 0.024, 10.79], [3.409, 6.28, 11.381], [7.862, 9.688, 6.401], [9.864, 2.401, 6.145], [0.752, 4.107, 10.704], [4.021, 10.445, 8.341], [7.293, 3.114, 5.733], [2.915, 6.08, 5.208], [0.591, 2.8, 9.788], [3.371, 5.82, 8.364], [4.822, 3.277, 6.652], [7.117, 3.914, 8.762], [9.923, 6.738, 9.126], [1.555, 5.878, 6.098], [8.77, 6.283, 10.271], [3.652, 4.265, 8.781], [3.831, 10.454, 5.221], [1.917, 5.953, 7.679], [3.85, 1.557, 8.43], [6.113, 4.17, 6.18], [1.483, 0.93, 11.737], [7.857, 7.64, 10.513], [1.864, 8.265, 9.679], [8.063, 3.074, 14.947], [1.891, 1.73, 6.074], [5.171, 9.845, 7.359], [1.672, 1.702, 10.304], [8.015, 0.734, 6.89], [0.844, 2.901, 6.578], [8.621, 9.009, 11.154], [9.223, 9.119, 5.723], [2.683, 10.059, 7.506], [0.941, 3.118, 8.192], [0.307, 8.169, 9.264], [2.957, 8.93, 10.683], [2.395, 0.167, 6.019], [1.76, 6.276, 11.534], [3.252, -0.012, 14.93], [8.362, 2.306, 6.711], [-0.081, 0.586, 11.922], [4.749, 7.971, 5.302], [0.517, 7.113, 5.84], [4.431, 6.442, 5.687], [8.389, 0.403, 14.729], [0.293, 8.938, 7.839], [9.606, 2.193, 10.125], [5.069, 9.499, 5.76], [8.83, 7.192, 14.879], [5.76, 1.694, 18.291], [8.351, 0.119, 17.139], [3.227, 8.78, 20.576], [4.345, 7.032, 20.865], [5.71, 0.029, 22.337], [2.023, 8.75, 16.746], [3.226, 5.286, 20.576], [4.342, 0.031, 20.862], [4.864, 5.163, 16.716], [7.886, 4.851, 16.684], [7.008, 8.774, 21.965], [3.227, 1.783, 20.574], [9.844, 6.955, 18.595], [8.478, 5.278, 20.576], [5.754, 1.775, 20.378], [8.152, 0.025, 22.387], [8.665, 8.821, 12.705], [9.338, 9.089, 14.564], [1.76, 8.779, 21.969], [8.766, 6.742, 16.807], [2.903, 3.533, 22.388], [0.675, 9.778, 14.232], [4.638, 7.026, 18.678], [8.152, 3.523, 22.386], [4.342, 3.534, 20.862], [8.157, 7.027, 22.393], [7.005, 1.774, 21.963], [3.495, 3.618, 16.964], [6.935, 1.628, 16.594], [1.768, 0.067, 18.56], [1.757, 1.781, 21.964], [3.169, -0.057, 17.117], [0.461, 3.531, 22.338], [8.479, 8.774, 20.576], [0.656, 8.81, 18.253], [7.035, 0.02, 18.621], [9.596, 7.026, 20.868], [9.592, 3.526, 20.863], [0.508, 8.77, 20.385], [7.008, 5.276, 21.965], [1.904, 3.277, 18.202], [5.986, 8.717, 18.168], [2.909, 7.033, 22.395], [0.474, 1.857, 18.241], [4.537, 8.804, 16.735], [1.992, 1.729, 13.019], [4.53, -0.045, 18.71], [5.756, 8.773, 20.381], [5.715, 7.027, 22.339], [3.262, 7.13, 17.103], [2.338, 5.305, 17.028], [5.711, 3.53, 22.337], [1.757, 5.282, 21.968], [9.759, 0.042, 18.682], [0.504, 1.775, 20.38], [1.858, 7.102, 18.58], [0.76, 5.22, 18.319], [5.755, 5.276, 20.38], [8.39, 2.078, 12.548], [0.505, 5.275, 20.383], [9.992, 3.652, 18.806], [0.587, 4.871, 13.447], [2.903, 0.032, 22.387], [8.477, 1.774, 20.573], [4.659, 3.532, 18.742], [0.466, 7.026, 22.344], [0.462, 0.031, 22.338], [2.649, 3.725, 15.092], [6.143, 5.16, 18.22], [7.205, 9.07, 16.515], [9.593, 0.025, 20.863], [7.131, 6.955, 18.075], [4.25, 1.723, 16.852], [5.625, -0.17, 15.031], [9.762, 8.952, 16.658], [2.621, 8.518, 13.857], [9.299, 2.099, 16.993], [8.436, 6.658, 7.191], [8.791, 5.042, 14.091], [7.128, 3.302, 18.229], [1.582, 5.216, 15.13], [6.028, 8.171, 9.116], [1.708, 0.749, 14.649], [4.323, 3.199, 13.343], [-0.01, 5.53, 16.371], [1.409, 1.249, 16.362]]}, "run_times": ["melt and quench of 2 cells with the learned potential PET-MAD, 64 runs (159 atoms): 2,550 to 6,234 s each on 4 vCPUs (AMD EPYC, Intel Xeon).", "r²SCAN relaxation, 128 runs (159 atoms): 99 to 938 s each on 16 vCPUs (AMD EPYC, Intel Xeon).", "HSE06 single point, 4 runs (159 atoms): 542 to 815 s each on 16 vCPUs (AMD EPYC, Intel Xeon)."]}